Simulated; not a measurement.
{"conductor": "Rh (fcc)", "boundary": "Σ5 (001) twist boundary", "disorientation_deg": 36.9, "guest": "F", "series": ["The resistance that guests add to the Σ5 (001) twist boundary of Rh (fcc)", "The resistance that F adds to conductors' grain boundaries"], "method": "Landauer transmission at zero bias between two semi-infinite perfect crystals, from plane-wave PAW DFT in our DFT code, in r²SCAN, PBEsol and LAK (the meta-GGA of Lebeda, Aschebrock and Kümmel), all on one structure. The junction's potential comes from a slab of 140 atoms, with about 15 Å or more of each crystal, k-points that span 38 Å or more, a Gaussian smearing of 0.1 eV and no search for lower electronic states. Each crystal's potential comes from a bulk run of its own. The plane waves fade out smoothly around 570 eV in r²SCAN, 510 eV in PBEsol and 570 eV in LAK. The conductance per area, G, is averaged over the electrons' energies at 300 K, with the atoms at rest, and is summed over 386 inequivalent k-points in r²SCAN, which the program refined. With G₁ and G₂ the perfect crystals' ballistic conductances, the specific resistance is 1/G − (1/G₁ + 1/G₂)/2, a formula that takes the arriving electrons' directions to be randomised. 1 fΩ m² is 10⁻¹⁵ Ω m². Those sizes and methods are of the cell with 2.77 guests per nm². The clean boundary has the same cutoffs, in its own repeat.", "structure_found_by": "The clean boundary is flat, ordered and at 0 K. 1,241 trials on interatomic potentials, ranked by the learned potential PET-MAD, proposed its forms. r²SCAN relaxed the best in a periodic bicrystal, whose boundaries are about 15 Å apart, and this is the lowest that ended soundly, or the simplest that ties with it. It was then set between two perfect crystals at r²SCAN's lattice, which were held at the offset of that bicrystal's grains, and r²SCAN relaxed the 23 Å between them again, in a slab with about 7 Å or more of each. At 1.38 guests per nm², a learned potential proposed the guest's sites, r²SCAN relaxed 13 of them, and the lowest sound one was taken. Each denser cell starts from that site in a smaller repeat, with no new search, so it needn't be the lowest form at its coverage, and whether it would form wasn't calculated. Every cell was relaxed as a bicrystal with guests at one of its two boundaries, whose grains could part and slide, and then between perfect crystals as the clean one was. The guests are an ordered array, and not a random one. The dilute guest had no moment over 0.1 μB, so no cell has spin.", "tests": "On 15 ordered grain boundaries in 11 conductors, 25 Å of each crystal in the slab changed the resistance by at most 0.5%. Relaxing a region about 10 Å thicker around each of those boundaries changed its resistance by at most 2%. As a second code, SIESTA with TBtrans repeated 200 of our smaller ordered boundaries in PBEsol, on the same structures and by the same formula. Of those, 95 had a guest, and 183 were drawn at random. It gave no result on 2 more. Our DFT code's whole resistance differed from SIESTA's by a median 1.3%, and by at most 20%. In seven null tests, in which the guest was the host's own atom in a shaken supercell, the resistance came within 1.5% of the clean boundary's, and our margin for a real change is twice that. Without the refined run, what the guests add in the main method moved by a median 0.2% of the clean boundary's resistance, and by at most 3%, in 51 cells of 19 cases. A null test at copper's coherent twin was then 3.6% off, so without that run the margin is 7% at a boundary that reflects under a tenth.", "lab_check": "We found no usable measurement of what a known amount of an impurity adds to a boundary's resistance. On elemental metals' clean boundaries this method missed its lab check, as in earlier studies, since real polycrystals resisted up to several times as much.", "the_dilute_site": {"about": "In r²SCAN, PBEsol and RPBE, on r²SCAN's structures, scaled to each method's lattice, at a fixed length and at 0 K. A negative energy favours the boundary over the guest's lowest site in the bulk. In 20 tests, twice the area moved such an energy by about 0.04 eV on average (3 to 6% of the mean size), and by 0.2 eV at most. The lab check above isn't of these energies.", "sort": "in place of Rh", "distance_from_the_boundary's_plane_A": 0.52, "segregation_energy_eV": {"r²SCAN": -1.37, "PBEsol": -1.35, "RPBE": -1.26}}, "by_coverage": [{"guests_per_nm2": 1.38, "guests'_spacing_along_their_rows_and_between_those_A": [8.5, 8.5], "doubts": ["Some of these results are doubtful; see the notes after them."], "results": {"r²SCAN": {"specific_resistance_fOhm_m2": 0.434, "conductance_per_fOhm_m2": 1.171, "perfect_crystal's_ballistic_conductance_per_fOhm_m2": 2.38, "percent_of_channels_reflected": 50.8, "percent_that_must_reflect_for_want_of_a_channel_at_the_same_wavevector_of_this_cell": 3.0, "program's_estimate_of_the_k_sum's_error_in_the_conductance_percent": 0.9}, "PBEsol": {"specific_resistance_fOhm_m2": 0.451, "conductance_per_fOhm_m2": 1.145, "perfect_crystal's_ballistic_conductance_per_fOhm_m2": 2.37, "percent_of_channels_reflected": 51.6, "percent_that_must_reflect_for_want_of_a_channel_at_the_same_wavevector_of_this_cell": 3.0, "program's_estimate_of_the_k_sum's_error_in_the_conductance_percent": 1.0}, "LAK": {"specific_resistance_fOhm_m2": 0.415, "conductance_per_fOhm_m2": 1.203, "perfect_crystal's_ballistic_conductance_per_fOhm_m2": 2.4, "percent_of_channels_reflected": 49.9, "percent_that_must_reflect_for_want_of_a_channel_at_the_same_wavevector_of_this_cell": 3.0, "program's_estimate_of_the_k_sum's_error_in_the_conductance_percent": 0.9}}, "clean_boundary's_specific_resistance_fOhm_m2": {"r²SCAN": 0.398, "PBEsol": 0.421, "LAK": 0.375}, "added_resistance_fOhm_m2": {"r²SCAN": 0.036, "PBEsol": 0.03, "LAK": 0.04}, "added_as_percent_of_the_clean": {"r²SCAN": 9, "PBEsol": 7, "LAK": 11}, "agreement": "All 3 methods with a value have it raise the resistance, by 7% to 11%.", "in_r²SCAN": {"guest's_neighbours_within_1.25_times_its_shortest_bonds_A": {"Rh": [2.07, 2.18, 2.39, 2.56]}, "widening_over_the_clean_boundary_A": -0.02, "grains'_slide_from_the_start_A": 0.21, "largest_change_in_a_distance_under_3.5_A_from_the_start_A": 0.2, "guest's_Bader_charge_e": -0.68}, "notes_on_the_results": {"doubts": ["In r²SCAN and PBEsol and LAK this cell or the clean one lacks the second, refined self-consistent run, so their difference is less sure."]}}, {"guests_per_nm2": 2.77, "guests'_spacing_along_their_rows_and_between_those_A": [6.0, 6.0], "doubts": ["Some of these results are doubtful; see the notes after them."], "results": {"r²SCAN": {"specific_resistance_fOhm_m2": 0.502, "conductance_per_fOhm_m2": 1.085, "perfect_crystal's_ballistic_conductance_per_fOhm_m2": 2.38, "percent_of_channels_reflected": 54.4, "percent_that_must_reflect_for_want_of_a_channel_at_the_same_wavevector_of_this_cell": 5.0, "program's_estimate_of_the_k_sum's_error_in_the_conductance_percent": 0.9}, "PBEsol": {"specific_resistance_fOhm_m2": 0.515, "conductance_per_fOhm_m2": 1.066, "perfect_crystal's_ballistic_conductance_per_fOhm_m2": 2.36, "percent_of_channels_reflected": 54.9, "percent_that_must_reflect_for_want_of_a_channel_at_the_same_wavevector_of_this_cell": 5.0, "program's_estimate_of_the_k_sum's_error_in_the_conductance_percent": 0.9}, "LAK": {"specific_resistance_fOhm_m2": 0.485, "conductance_per_fOhm_m2": 1.108, "perfect_crystal's_ballistic_conductance_per_fOhm_m2": 2.4, "percent_of_channels_reflected": 53.8, "percent_that_must_reflect_for_want_of_a_channel_at_the_same_wavevector_of_this_cell": 4.0, "program's_estimate_of_the_k_sum's_error_in_the_conductance_percent": 0.9}}, "clean_boundary's_specific_resistance_fOhm_m2": {"r²SCAN": 0.398, "PBEsol": 0.421, "LAK": 0.375}, "added_resistance_fOhm_m2": {"r²SCAN": 0.103, "PBEsol": 0.094, "LAK": 0.11}, "added_as_percent_of_the_clean": {"r²SCAN": 26, "PBEsol": 22, "LAK": 29}, "agreement": "All 3 methods with a value have it raise the resistance, by 22% to 29%.", "in_r²SCAN": {"guest's_neighbours_within_1.25_times_its_shortest_bonds_A": {"Rh": [2.07, 2.17, 2.46, 2.53]}, "widening_over_the_clean_boundary_A": -0.05, "grains'_slide_from_the_start_A": 0.37, "largest_change_in_a_distance_under_3.5_A_from_the_start_A": 0.29, "guest's_Bader_charge_e": -0.68}, "notes_on_the_results": {"doubts": ["From its start at the searched site the grains slid by 0.4 Å, and neighbours' distances changed by up to 0.3 Å. So the boundary has changed its form, and the added resistance includes that.", "In r²SCAN and PBEsol and LAK this cell or the clean one lacks the second, refined self-consistent run, so their difference is less sure."]}}], "the_boundary": {"about": "In r²SCAN, for the clean boundary in the periodic bicrystal. A bond joins atoms within 3.24 Å. An atom is disturbed if its neighbours lie, as a root mean square, over a tenth of the shortest bond from their places in either grain.", "lattice_constants_A": [3.801, 3.801, 3.801], "energy_J_m2": 1.203, "excess_volume_A3_per_A2": 0.25, "repeat's_area_A2": 36.1, "the_boundary's_plane_is": "no mirror or glide plane", "disturbed_atoms_per_nm2": 27.7, "net_bonds_missing_per_nm2": 22.2, "shortest_distances_A": {"bicrystal": {"Rh–Rh": 2.46}, "bulk": {"Rh–Rh": 2.69}}}, "structure_at_2.77_guests_per_nm2": {"guest's_place_among_the_atoms_between_counted_from_0": 30, "repeat_in_the_plane_A": [[6.0093, 0.0, 0.0], [0.0, 6.0093, 0.0]], "lower_crystal": {"fills_the_heights_below_A": 2.976, "vectors_A": [[-1.2019, 2.4037, 0.0], [-2.4037, -1.2019, 0.0], [1.8028, -0.6009, 1.9003]], "atoms_A": [["Rh", 4.801, 2.407, 7.727]]}, "atoms_between_A": [["Rh", 1.195, 3.609, 3.926], ["Rh", 4.799, 2.408, 3.925], ["Rh", 2.395, 1.204, 3.926], ["Rh", -0.008, 0.004, 3.926], ["Rh", 3.598, 4.81, 3.923], ["Rh", 2.996, 3.006, 5.819], ["Rh", 0.591, 1.805, 5.82], ["Rh", 4.197, 0.605, 5.82], ["Rh", 1.795, 5.412, 5.822], ["Rh", 5.4, 4.212, 5.82], ["Rh", 1.195, 3.609, 7.713], ["Rh", 2.399, 1.205, 7.722], ["Rh", 5.993, 0.004, 7.723], ["Rh", 4.801, 2.412, 7.727], ["Rh", 3.596, 4.806, 7.728], ["Rh", 4.197, 0.601, 9.629], ["Rh", 5.403, 4.213, 9.624], ["Rh", 0.602, 1.796, 9.624], ["Rh", 1.788, 5.417, 9.628], ["Rh", 2.985, 3.009, 9.627], ["Rh", 4.816, 2.396, 11.51], ["Rh", 3.576, 4.819, 11.519], ["Rh", 1.179, 3.59, 11.528], ["Rh", 2.379, 1.202, 11.54], ["Rh", 0.003, 0.019, 11.554], ["Rh", 5.361, 4.236, 13.316], ["Rh", 3.035, 2.976, 13.338], ["Rh", 4.192, 0.617, 13.377], ["Rh", 1.844, 5.299, 13.457], ["Rh", 0.532, 1.98, 13.54], ["F", 1.009, 0.58, 14.993], ["Rh", 4.5, 2.254, 15.473], ["Rh", 2.01, 3.459, 15.564], ["Rh", 3.341, 5.83, 15.617], ["Rh", 5.685, 4.649, 15.705], ["Rh", 0.277, 2.802, 17.419], ["Rh", 2.685, 1.635, 17.426], ["Rh", 3.865, 4.018, 17.433], ["Rh", 5.099, 0.46, 17.445], ["Rh", 1.486, 5.25, 17.47], ["Rh", 2.091, 3.425, 19.328], ["Rh", 0.882, 1.045, 19.331], ["Rh", 5.682, 4.641, 19.334], ["Rh", 4.491, 2.238, 19.341], ["Rh", 3.277, 5.841, 19.342], ["Rh", 2.68, 1.643, 21.233], ["Rh", 0.266, 2.838, 21.232], ["Rh", 1.488, 5.241, 21.234], ["Rh", 5.094, 0.423, 21.233], ["Rh", 3.881, 4.042, 21.246], ["Rh", 5.687, 4.637, 23.14], ["Rh", 4.481, 2.234, 23.14], ["Rh", 3.284, 5.842, 23.141], ["Rh", 2.079, 3.437, 23.141], ["Rh", 0.88, 1.035, 23.139], ["Rh", 1.477, 5.24, 25.035], ["Rh", 0.279, 2.835, 25.033], ["Rh", 5.084, 0.434, 25.034], ["Rh", 3.883, 4.038, 25.044], ["Rh", 2.681, 1.633, 25.033]], "upper_crystal": {"fills_the_heights_above_A": 25.984, "vectors_A": [[-2.4037, 1.2019, 0.0], [-1.2019, -2.4037, 0.0], [1.8028, 0.6009, 1.9003]], "atoms_A": [["Rh", 3.882, 4.038, 21.233]]}}, "run_times": ["r²SCAN relaxation between two leads, in our DFT code (100 atoms): 15 s on one H200.", "r²SCAN relaxation of a bicrystal and its third vector, in our DFT code, 2 runs (150 atoms): 12 to 30 s each on one H100.", "r²SCAN relaxation between two leads, in our DFT code (200 atoms): 44 s on one H100.", "r²SCAN transmission in our DFT code, 3 runs (140 to 280 atoms): 124 to 395 s each on one H100.", "PBEsol transmission in our DFT code, 3 runs (140 to 280 atoms): 99 to 298 s each on one H100.", "LAK transmission in our DFT code, 2 runs (140 to 280 atoms): 129 to 366 s each on one H100.", "LAK transmission in our DFT code (140 atoms): 3,527 s on 32 vCPUs (Intel Xeon).", "r²SCAN relaxation of a bicrystal and its third vector, in our DFT code, 2 runs (75 atoms): 113 to 633 s each on 16 vCPUs (Intel Xeon 6975P-C, Intel Xeon Platinum 8488C).", "r²SCAN relaxation between two leads, in our DFT code (100 atoms): 252 s on 32 vCPUs (AMD EPYC)."]}